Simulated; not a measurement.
{"formula": "Sr3(BO3)P", "space_group": "P6_3/mmc", "property": "point defect", "of": {"defect": "O on P's site"}, "method": {"name": "HSE06 supercell at one k-point, with the atoms held where r²SCAN left them after a search in PBEsol, and corrected for its size", "program": "VASP 6.6.1, with our DFT code for the band gap and the permittivities, and pydefect 0.10.1 for the correction", "known_error": "This sort of defect wasn't checked systematically, but donors' levels deeper than 0.1 eV were 0.3 eV from measured ones on average, and anion vacancies' 0.5 eV."}, "notes": ["Charges from +1 to −1 were calculated, in a supercell of 64 atoms whose images lie 10.5 Å apart. There, at one mean-value k-point, away from Γ, VASP relaxed 13 defect structures with PBEsol, and then, with r²SCAN, the best at each charge that the defect held. A relaxation stops, often at its first step in the second functional, once it is predicted to gain under 4 meV more in the first or 8 meV in the second, and that gain is counted. One that runs out of steps may have up to 50 meV left. The size correction (after Kumagai and Oba) uses a static permittivity of 10.5 to 12.6 by axis.", "The remaining notes are on the crystal's structure and ground state.", "The gap in r²SCAN is typically 20 to 30% too narrow, by our tests."], "caution": "Some of these results are doubtful; see the notes after them.", "values": {"host_band_gap_eV": 2.91, "stable_charges": [1, 0, -1], "transition_levels": [{"charges": "+1/0", "above_valence_band_eV": 1.72, "below_conduction_band_eV": 1.19}, {"charges": "0/-1", "above_valence_band_eV": 2.49, "below_conduction_band_eV": 0.42}]}, "structure": {"cell": {"a": 5.262, "c": 12.742}, "sites": [["Sr", "2b", 0, 0, 0.25], ["Sr", "4f", "1/3", "2/3", 0.6009], ["B", "2c", "1/3", "2/3", 0.25], ["P", "2a", 0, 0, 0], ["O", "6h", 0.4845, 0.969, 0.25]], "relaxed_in": "r²SCAN", "starting_structure": "a measured one from the Crystallography Open Database"}, "ground_state": {"method": "r²SCAN", "program": "our DFT code", "energy_above_hull_meV_per_atom": 0, "magnetic_order": "none"}, "notes_on_the_results": {"notes": ["VASP then ran HSE06 on three of the defect's structures and on the perfect cell, with the atoms held. Those are the states that were stable in r²SCAN or might become so, and the hybrid hasn't tested any other charge. The valence-band top is the perfect cell's highest level, moved by r²SCAN's step from its k-point to the true top, and the gap of 2.9 eV is HSE06's by our DFT code.", "As the Fermi level rises through the gap, the defect's charge goes from +1 to 0, then −1. (+1/0) lies 1.72 eV above the valence-band top and 1.19 eV below the conduction-band bottom. (0/−1) lies 2.49 eV above the valence-band top and 0.42 eV below the conduction-band bottom.", "Counting from the valence-band top, the study from r²SCAN's energies, in the same gap, has (+1/0) at 1.70 eV; (0/−1) at 2.57 eV.", "At a charge of +1, it has 4 Sr at 2.57 to 2.70 Å, where P had 8 Sr at 3.19 to 3.30 Å (of which 4 Sr are now 3.93 to 4.37 Å away), and lies 1.1 Å off the site. At a charge of 0, with one unpaired electron and 44% of the atoms' spin on one O and one Sr, it has 4 Sr at 2.45 to 2.67 Å, where P had 8 Sr at 3.19 to 3.30 Å (of which 4 Sr are now 4.21 to 4.64 Å away), and lies 1.6 Å off the site. At a charge of −1, it has 4 Sr at 2.38 to 2.69 Å and 1 B at 2.79 Å, where P had 8 Sr at 3.19 to 3.30 Å (of which 4 Sr are now 4.49 to 4.91 Å away), and lies 2.0 Å off the site.", "At a charge of −1 it has moved so far that it is really an interstitial beside a vacancy. Only the nearest neighbours are listed, so longer bonds may be left out.", "HSE06 often makes so wide a gap too narrow, by a few tenths of an eV or, in the widest, by over 2 eV, so levels may lie further from one edge or both than is given, and one just inside the true gap may be missed."]}, "run_times": {"this_property": ["Our DFT code, r²SCAN single point (16 atoms, 50 k-points): 11 s on 4 vCPUs (AMD EPYC).", "Our DFT code, HSE06 single point with band energies (16 atoms, 50 k-points, bands at 2 k-points): 55 s on 16 vCPUs (AMD EPYC).", "Our DFT code, r²SCAN single point with band energies (16 atoms, 108 k-points, bands at 4 k-points): 12 s on 4 vCPUs (AMD EPYC).", "Our DFT code, r²SCAN DFPT Γ-point phonons, permittivity and Born charges with their ground state (16 atoms, 75 k-points, further k-points of its own for the field's response): 39 s on 16 vCPUs (AMD EPYC).", "pydefect, finite-size charge corrections, 13 runs: 2 to 4 s each on 4 vCPUs (AMD EPYC), summing to 30 s.", "Its runs, timed or not, include those on the perfect crystal, and the semilocal search for the defect's structures."]}}